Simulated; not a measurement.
{"formula": "AgRhO2", "space_group": "R-3m", "property": "point defect", "of": {"defect": "Rh vacancy"}, "method": {"name": "r²SCAN supercell at one k-point, searched from several starting structures in PBEsol, corrected for its size, and set against HSE06's band edges", "program": "VASP 6.6.1, with our DFT code for the band edges and the permittivity, and pydefect 0.10.1 for the correction", "known_error": "This sort of defect wasn't checked systematically, but donors' levels deeper than 0.1 eV were 0.4 eV from measured ones on average, and anion vacancies' 0.6 eV; formation energies were 0.5 eV off for Schottky and Frenkel pairs, nearly all in halides, and a like calculation of neutral oxygen vacancies was 0.8 eV off."}, "notes": ["Charges from +1 to −3 were calculated, in a supercell of 72 atoms whose images lie 9.9 Å apart. There, at one mean-value k-point, away from Γ, VASP relaxed 30 defect structures with PBEsol, and then, with r²SCAN, the best at each charge that the defect held. A relaxation stops, often at its first step in the second functional, once it is predicted to gain under 4 meV more in the first or 8 meV in the second, and that gain is counted. One that runs out of steps may have up to 50 meV left. The size correction (after Kumagai and Oba) uses a static permittivity of 11.8 to 12.4 by axis.", "O₂ is taken as no richer than at 1000 K and 1 bar, and all else is at 0 K.", "The remaining notes are on the crystal's structure and ground state.", "r²SCAN puts Cu's and Ag's filled d levels too high, so such a compound's gap is typically 0.8 to 1.5 eV too narrow, and can close."], "caution": "Some of these results are doubtful; see the notes after them.", "values": {"host_band_gap_eV": 2.11, "stable_charges": null, "transition_levels": [{"charges": "0/-1", "above_valence_band_eV": null, "below_conduction_band_eV": null}, {"charges": "-1/-2", "above_valence_band_eV": null, "below_conduction_band_eV": null}, {"charges": "-2/-3", "above_valence_band_eV": null, "below_conduction_band_eV": null}], "formation_energy_with_fermi_level_at_valence_band_top_eV": {"0": null, "-1": null, "-2": null, "-3": 6.9}, "formation_energy_with_fermi_level_in_mid_gap_eV": null, "growth_for_these_energies": {"favours_the_defect": "most", "chemical_potentials_from_elements_at_0_K_eV": {"Rh": -0.67}, "in_equilibrium_with": ["elemental Ag", "O₂ gas at 1000 K and 1 bar"]}, "opposite_growth": {"chemical_potentials_from_elements_at_0_K_eV": {"Rh": -0.32}, "in_equilibrium_with": ["elemental Ag", "solid Rh₂O₃ from the Materials Project"], "adds_to_formation_energy_eV": 0.35}, "unpaired_electrons": {"0": 3, "-1": 2, "-2": 1, "-3": 0}}, "structure": {"cell": {"a": 3.075, "c": 18.684}, "sites": [["Ag", "3a", 0, 0, 0], ["Rh", "3b", 0, 0, 0.5], ["O", "6c", 0, 0, 0.1126]], "relaxed_in": "r²SCAN", "starting_structure": "a calculated one from the Materials Project"}, "ground_state": {"method": "r²SCAN", "program": "our DFT code", "energy_above_hull_meV_per_atom": 0, "magnetic_order": "none"}, "notes_on_the_results": {"notes": ["Aligned by the mean electrostatic potential, HSE06's valence-band top lies 0.87 eV below r²SCAN's, and its conduction-band bottom 0.42 eV above r²SCAN's, whose gap is 0.82 eV with the supercell's settings. Unless it is said below, a deep level stays put while those edges move, so its depth changes by that edge's shift.", "It isn't clear whether one of its orbitals shifts with a band edge from r²SCAN to HSE06, which leaves its donor level (between 1.68 and 2.11 eV below the conduction-band bottom) unsettled.", "At a charge of −3, its 6 nearest O (at first 2.04 Å away) move about 0.1 Å outwards. At a charge of −2, with one unpaired electron and 77% of the atoms' spin on four Rh and two O, its 6 nearest O (at first 2.04 Å away) move about 0.15 Å outwards. At a charge of −1, with two unpaired electrons, its 6 nearest O (at first 2.04 Å away) move about 0.15 Å outwards. At a charge of 0, with three unpaired electrons, its 6 nearest O (at first 2.04 Å away) move about 0.2 Å outwards. At a charge of +1, its 6 nearest O (at first 2.04 Å away) move about 0.2 Å outwards.", "The following capture's numbers are only for information, and aren't settled, since the energy of one of its two charges isn't. At a charge of −1 the defect can capture a hole from the valence-band top, which frees 1.43 eV. The atoms then move, by 0.6 amu^½ Å in mass-weighted distance, and give 0.06 eV to phonons, so the emission peaks at 1.36 eV. Of that relaxation, 0.02 eV is the correction for the cell's size, mostly for the ions' polarisation beyond it. The motion and its forces are only those within the cell. They relax too little within the cell for the phonons' energy to be told from noise, but by a classical estimate the band is 0.13 eV wide at half its height at 300 K. As it came, that energy is 60 meV, for a Huang–Rhys factor of 1.0, which is only for information. The two states' parabolas cross 7.6 eV up, which is the classical barrier to capture without light. Any error in HSE06's gap passes into these energies. With so little relaxation the barrier can't be told from noise either. In our tests in GaN, this method's emission peaks were 0.15 to 0.9 eV too low.", "At a charge of −1 or above, the vacancy's holes can bond the anions around it in many ways. So further starting structures brought those anions together, or moved one towards the empty site. The most promising new structures, if any, were also relaxed in r²SCAN, and count where it finds them clearly lower. A still lower one isn't ruled out. This method has missed carriers that trap themselves on low-spin Co in its oxides, so it may miss one on Rh here, and a level near a band edge may in truth be deeper. Not every starting structure settled in the search for a distortion that traps a hole at a charge of −3, so a lower state at a charge of −2 may have been missed.", "This method gives each carrier all of its band edge's move from r²SCAN to HSE06, or none of it, though a carrier may really take a part. Carriers that several atoms near the defect share are given none, which may leave the calculated state too low at a charge of +1, 0, −1 and −2. So the energy at a charge of +1, 0, −1 or −2 turns on that, and isn't settled. That leaves the list of stable charges, the formation energy in mid-gap and the levels (+1/0), (0/−1), (−1/−2) and (−2/−3) unsettled.", "These further numbers aren't settled. At a charge of −2 the search for a trapped hole found one that is bound by 1.36 eV, but only 16% of it lies on its leading atom. The distortion that traps the hole costs 0.03 eV, so that its light would peak at 0.72 eV.", "The energy at a charge of +1 turns on whether one of its orbitals shifts with a band edge from r²SCAN to HSE06, so neither that nor its levels are settled. Whether a charge more positive than 0 is stable isn't known, since that turns on an energy that this method can't give.", "These numbers aren't settled, and are only for information. The charges that came out stable are +1, 0, −1, −2 and −3. With the Fermi level at the valence-band top, the formation energy came out at 1.25 eV at a charge of +1, 1.68 eV at 0, 3.10 eV at −1 and 4.82 eV at −2. Counted from the valence-band top, the runs put the level (+1/0) at 0.43 eV, the level (0/−1) at 1.43 eV, the level (−1/−2) at 1.72 eV and the level (−2/−3) at 2.08 eV. In mid-gap the formation energy came out at 1.68 eV.", "The size correction reaches 2.2 eV, so the energy at a charge of −3 is less sure. Each charge's spin was chosen at a k-point that splits degenerate levels, and in PBEsol unless another came close there, so a higher one may be the true one."]}, "run_times": {"this_property": ["Our DFT code, r²SCAN single point (4 atoms, 256 k-points): 4 s on 4 vCPUs (AMD EPYC).", "Our DFT code, HSE06 single point with band energies (4 atoms, 432 k-points, bands at 4 k-points): 52 s on 16 vCPUs (AMD EPYC).", "Our DFT code, r²SCAN single point with band energies (4 atoms, 432 k-points, bands at 4 k-points): 4 s on 4 vCPUs (AMD EPYC).", "Our DFT code, r²SCAN DFPT Γ-point phonons, permittivity and Born charges with their ground state (4 atoms, 400 k-points, further k-points of its own for the field's response): 33 s on 4 vCPUs (Intel Xeon).", "pydefect, finite-size charge corrections, 34 runs: 2 to 3 s each on 4 vCPUs, summing to 76 s.", "Its runs, timed or not, include those on the perfect crystal, and any on an element, but not those behind its hull of competing phases."]}}